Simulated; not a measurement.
{"formula": "VP4", "space_group": "C2/c", "property": "refractive index and optical absorption", "method": {"name": "r²SCAN by independent particles, moved to HSE06's gap, without excitons, local fields, phonons or spin–orbit coupling", "program": "dft", "known_error": "We have no test on magnets, and in our tests on 54 other crystals with direct gaps over 1.2 eV, it missed the refractive index measured below the gap by 3% on average."}, "notes": ["HSE06 can open a false gap in a magnetic chalcogenide, pnictide or intermetallic compound of V, Cr, Fe, Co or Ni that is really a metal, or make a real gap far too wide: in one of our tests three times the measured one.", "The onsets share the error of HSE06's gap. In our tests on 44 magnetic insulators of 3d metals, HSE06 missed the measured gap, mostly an edge of absorption, by 0.7 eV on average, and was usually too wide.", "The remaining notes are on the crystal's structure and ground state.", "r²SCAN can choose the wrong magnetic order, or give one to a crystal that really has none."], "caution": "Some of these results are doubtful; see the notes after them.", "values": {"refractive_index_at_long_wavelengths": 4.02, "electronic_permittivity": 16.2, "refractive_index_at_589_nm": 4.77, "refractive_index_at_589_nm_by_polarisation": {"at 37° from a": 4.1, "at 15° from c": 5.16, "along b": 5.05}, "birefringence_at_long_wavelengths": 0.459, "birefringence_at_589_nm": 1.065, "abbe_number": null, "onset_of_direct_absorption_at_1_per_μm_eV": 1.27, "onset_above_band_gap_eV": 0.24, "onset_of_direct_absorption_at_10_per_μm_eV": 1.53, "direct_absorption_at_589_nm_per_μm": 31, "efficiency_of_an_ideal_solar_cell_0.5_μm_thick_by_direct_absorption_percent": 24.7}, "structure": {"cell": {"a": 5.308, "b": 11.088, "c": 6.073, "beta": 112.02}, "sites": [["V", "4e", 0, 0.0677, 0.25], ["P", "8f", 0.2227, 0.4111, 0.3227], ["P", "8f", 0.223, 0.2705, 0.8136]], "relaxed_in": "r²SCAN", "starting_structure": "a measured one from the Crystallography Open Database"}, "ground_state": {"method": "r²SCAN", "program": "dft", "energy_above_hull_meV_per_atom": 0, "magnetic_order": "antiferromagnetic"}, "notes_on_the_results": {"notes": ["Every transition is moved up by 0.72 eV, which makes the least direct gap 1.26 eV, as in HSE06. The band gap in HSE06 is 1.03 eV, and without phonons nothing is absorbed between the two.", "The transition across r²SCAN's least direct gap is weak: its Kane energy 2|p|²/m is 0.07 eV, as a mean over polarisations. The first transition at that point whose mean Kane energy is 1 eV or more lies 2.88 eV higher.", "Some polarisation reaches 1 per μm at 1.26 eV, and at 1.34 eV all of them do, a spread of 0.09 eV.", "Up to 8 eV, the mean ε₂, smoothed, has peaks of 17 at 2.6 eV and 16 at 5.7 eV.", "Light of 589 nm lies above the direct gap, so the index there is the real part of a complex one, which we haven't tested and which can change fast with the wavelength. The mean index doesn't rise from 656 nm to 486, where it is 4.66 and 4.48, so it has no Abbe number.", "Sunlight (AM1.5G) offers 46.7 mA/cm² above the band gap of 1.03 eV, of which a film 500 nm thick on a mirror, with no reflection at its front, absorbs 36.7. With only the radiative loss of a perfect absorber with that gap, a film's efficiency would be 24.7%. That is as uncertain as the absorption near the edge.", "The shift exceeds the gap that it corrects, so the strength of the absorption near the edge is uncertain. Where that absorption is strong, the index is uncertain too, even at long wavelengths. In a magnet one shift for all transitions is crude, and those within an ion's own shell, which colour many such crystals, are missing.", "The remaining notes are on the crystal's structure and ground state.", "Calculated moments can open a gap as narrow as this crystal's in one that is really a metal, as r²SCAN's do in TaSe₂, though a real gap may also be wider."]}, "run_times": {"this_property": ["HSE06 single point with band energies (20 atoms, 24 k-points, bands at 5 k-points, spin-polarised): 4.7 min on 16 vCPUs (AMD EPYC).", "r²SCAN single point with independent-particle optics, 2 runs (20 atoms, 120 k-points, spin-polarised): 67 s (1 k-point for the optics, 47 empty bands) and 14 min (88 empty bands) on 16 vCPUs.", "Together these used 5.3 vCPU-hours."]}}